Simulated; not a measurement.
{"layers_of": "Al(CH3)", "formula": "AlCH3", "series": "Only the coverage changes.", "face": "Rh(111)", "about": "Part of a network of reactions for the thermal atomic layer deposition of Rh on itself. The slab was cut from the crystal at rev-vdW-DF2's lattice (a = 3.811 Å), and is 6.6 Å thick, with its lowest 50% of atoms held. In rev-vdW-DF2's tests of this slab with Cl, CO and an adatom, a finer k-mesh than the energies' moved an energy of adsorption by up to 0.01 eV (0.6%), a wider cell (where the site was the same) by 0.04 eV (2.1%), and more held layers by 0.06 eV (3.0%), where the percentages are of those energies' mean size. The clean slab has no moment in rev-vdW-DF2, but r²SCAN+rVV10 has a magnetic state that is 3 meV an atom lower, which isn't used.", "method": "Plane-wave PAW DFT in our DFT code. rev-vdW-DF2 made the structures and vibrations, from starts that learned potentials proposed, and r²SCAN+rVV10, optB88-vdW and RPBE are single points on those structures. optB88-vdW is close kin to rev-vdW-DF2, so their agreement shows little. RPBE has no dispersion, so it binds large fragments too weakly, to the slab and to each other. A star marks what is adsorbed. Energies are electronic, with no zero-point energy unless they say so. PET-MAD ran with D3 dispersion. The slab is Rh64, with its lowest 32 atoms held, in a cell of 1.01 nm² by 25 Å, with a dipole correction. Its k-mesh is 2×2 shifted for structures and 3×3 shifted for energies, which are extrapolated from a Gaussian smearing of 0.2 eV. Each energy had a search for lower electronic states. rev-vdW-DF2's also tested for a magnet, and the other methods have spin only where it found one. Each layer is the lowest that was found with every copy whole and touching the slab, and with no atom of the slab over about 1.8 Å from its site. It has to repeat with the cell, so an order that doesn't fit is missed. Copies may not come within bonding distance, of about 1.25 single bonds, except by metal, Si or B atoms, or as bare P. Nothing here tests a layer against breaking up, or against a compound of the film.", "known_errors": ["Against 9 binding energies of H, O and small molecules on Ru, Rh and Ir, derived from measurements, the mean absolute error was 0.33 eV (29% of the mean size) in rev-vdW-DF2, 0.49 (43%) in r²SCAN+rVV10, 0.33 (29%) in optB88-vdW and 0.29 (25%) in RPBE. In rev-vdW-DF2, all of them were too strong. RPBE's error is mostly that of NH₃ and two alkanes, which it binds too weakly or not at all. In rev-vdW-DF2, 7 differences between them of over 0.2 eV (0.61 on average) were 25% off, and 100% had the right sign. So rev-vdW-DF2 missed our pass mark (0.2 eV and 25%, with differences under 50% off and 85% right in sign). Trends between faces are barely tested. No measured case had a halogen, a precursor or a large ligand, or was on Mo or a compound.", "Against the 7 densest layers seen in vacuum on Ru and Rh, the mean absolute error was 0.10 of a layer (17% of the mean size) in rev-vdW-DF2, 0.14 (23%) in r²SCAN+rVV10, 0.10 (17%) in optB88-vdW and 0.08 (14%) in RPBE. Ours end where one more molecule binds by under 30 kT, partly at assumed temperatures, and Cl's and Br's were 56% and 31% too dense in rev-vdW-DF2, though slow sticking may limit the measured ones. Against 2 measured falls of binding with coverage on Ru, the mean absolute error was 0.18 eV (41% of the mean size) in rev-vdW-DF2, 0.15 (34%) in r²SCAN+rVV10, 0.18 (40%) in optB88-vdW and 0.07 (16%) in RPBE. So rev-vdW-DF2 met our pass mark (20% in the layers, and 0.2 eV and 50% in the falls). No measured case was of a large ligand, or on Mo or a compound.", "For 42 random fragments and faces, a search twice as long from another seed differed by 0.010 eV a copy on average over 216 counts (4% of their mean change with coverage), and 0.24 at worst, where no atom of the slab had moved by over 0.8 Å. Where one had, it was 0.037 eV a copy on average over 69 counts (11% of their mean change with coverage), and 0.23 at worst.", "In 54 random cases with no spin in the narrower cells, VASP's r²SCAN+rVV10 gave the changes in a copy's mean energy with coverage within 0.011 eV of this program's on average (2.4% of their mean size), and 0.05 eV at worst."], "search": "At each count the learned potential PET-MAD began 80 to 96 relaxations, of ordered and random arrangements and of changes to the lowest. Another learned potential also ranked the lowest, with short anneals. DFT relaxed up to 4 of each count, and a lower one may exist.", "reaction": "Al(solid) + CH4(g) → Al(CH3)* + 0.5 H2(g)", "how_to_read": "A further copy's energy is the mean for those added since the row before. Structures have z from the clean slab's highest atom, and leave out H. Distances between copies leave out H. Only the last listed copy vibrates, with everything else still, and it needn't be a typical one.", "clean_face_in_rev-vdW-DF2": {"sides_Å": [[10.78, 0.0], [-5.39, 9.34]], "repeats_of_its_smallest_cell": 16, "work_function_eV": 5.43, "highest_atoms_Å": "Rh -0.01 0.00 -2.17; Rh -1.35 2.34 -2.17; Rh -2.70 4.67 -2.17; Rh -4.05 7.00 -2.17; Rh 2.69 0.00 -2.17; Rh 1.34 2.34 -2.17; Rh -0.01 4.67 -2.17; Rh -1.35 7.01 -2.17; Rh 5.38 0.00 -2.17; Rh 4.04 2.34 -2.17; Rh 2.69 4.67 -2.17; Rh 1.34 7.01 -2.17; Rh 8.08 0.00 -2.17; Rh 6.73 2.34 -2.17; Rh 5.38 4.67 -2.17; Rh 4.04 7.01 -2.17; Rh -0.01 1.56 0.00; Rh -1.35 3.89 0.00; Rh -2.70 6.23 0.00; Rh -4.05 8.56 0.00; Rh 2.69 1.56 0.00; Rh 1.34 3.89 0.00; Rh -0.01 6.23 0.00; Rh -1.36 8.56 0.00; Rh 5.38 1.56 0.00; Rh 4.04 3.89 0.00; Rh 2.69 6.23 0.00; Rh 1.34 8.56 0.00; Rh 8.08 1.56 0.00; Rh 6.73 3.89 0.00; Rh 5.38 6.23 0.00; Rh 4.03 8.56 0.00"}, "layers": [{"copies": 1, "per_nm²": 1.0, "each_further_copy_eV": {"rev-vdW-DF2": -1.35, "r²SCAN+rVV10": -1.39, "optB88-vdW": -1.46, "RPBE": -0.91, "range": "0.55 eV, 43% of their mean size (0.11 eV without RPBE)", "signs": "agree"}, "in_rev-vdW-DF2": {"copies_by_their_bonds": {"Al to 3 Rh": 1}, "bonds_to_the_slab_Å": {"Al–Rh": "2.47 to 2.48"}, "mean_bader_charge_e": 1.25, "work_function_eV": 5.08, "largest_move_of_a_slab_atom_Å": 0.06, "the_last_copy's_wavenumbers_cm-1": "58 65 68 141 143 249 628 629 644 1154 1391 1392 2938 3023 3024", "structure_Å": "Al -1.35 7.00 1.92; C -1.35 7.00 3.87"}}, {"copies": 4, "per_nm²": 4.0, "each_further_copy_eV": {"rev-vdW-DF2": -1.51, "r²SCAN+rVV10": -1.62, "optB88-vdW": -1.62, "RPBE": -1.0, "range": "0.62 eV, 43% of their mean size (0.11 eV without RPBE)", "signs": "agree"}, "mean_of_all_copies_eV": {"rev-vdW-DF2": -1.47, "r²SCAN+rVV10": -1.56, "optB88-vdW": -1.58, "RPBE": -0.98}, "in_rev-vdW-DF2": {"copies_by_their_bonds": {"Al to 3 Rh": 4}, "bonds_to_the_slab_Å": {"Al–Rh": "2.45 to 2.47"}, "to_the_nearest_other_copy_Å": "3.25", "mean_bader_charge_e": 1.25, "work_function_eV": 4.67, "largest_move_of_a_slab_atom_Å": 0.12, "the_last_copy's_wavenumbers_cm-1": "86 103 150 161 171 262 627 630 639 1156 1390 1394 2931 3006 3022", "structure_Å": "Al 4.14 5.52 1.98; C 4.43 5.67 3.92; Al 1.22 6.94 1.96; C 0.94 6.78 3.90; Al 3.91 2.27 1.96; C 3.63 2.12 3.90; Al 6.83 0.85 1.98; C 7.11 1.01 3.92"}}, {"copies": 6, "per_nm²": 6.0, "each_further_copy_eV": {"rev-vdW-DF2": -1.51, "r²SCAN+rVV10": -1.63, "optB88-vdW": -1.63, "RPBE": -0.88, "range": "0.75 eV, 53% of their mean size (0.12 eV without RPBE)", "signs": "agree"}, "mean_of_all_copies_eV": {"rev-vdW-DF2": -1.48, "r²SCAN+rVV10": -1.59, "optB88-vdW": -1.6, "RPBE": -0.94}, "in_rev-vdW-DF2": {"copies_by_their_bonds": {"Al to 3 Rh": 6}, "bonds_to_the_slab_Å": {"Al–Rh": "2.44 to 2.49"}, "to_the_nearest_other_copy_Å": "3.20 to 3.22", "mean_bader_charge_e": 1.24, "work_function_eV": 4.56, "largest_move_of_a_slab_atom_Å": 0.11, "the_last_copy's_wavenumbers_cm-1": "102 115 158 170 175 265 621 625 640 1153 1390 1393 2933 3003 3030", "structure_Å": "Al -0.01 7.83 2.01; C -0.01 7.95 3.98; Al 2.85 9.29 1.95; C 3.26 9.19 3.87; Al 7.90 3.16 1.97; C 7.48 3.27 3.89; Al 2.53 -0.04 1.95; C 2.11 -0.15 3.87; Al -0.01 4.63 1.99; C -0.01 4.50 3.97; Al 2.85 3.17 1.97; C 3.26 3.28 3.89"}}, {"copies": 7, "per_nm²": 7.0, "each_further_copy_eV": {"rev-vdW-DF2": -1.48, "r²SCAN+rVV10": -1.64, "optB88-vdW": -1.58, "RPBE": -0.69, "range": "0.95 eV, 71% of their mean size (0.16 eV without RPBE)", "signs": "agree"}, "mean_of_all_copies_eV": {"rev-vdW-DF2": -1.48, "r²SCAN+rVV10": -1.59, "optB88-vdW": -1.59, "RPBE": -0.91}, "in_rev-vdW-DF2": {"copies_by_their_bonds": {"Al to 3 Rh": 7}, "bonds_to_the_slab_Å": {"Al–Rh": "2.42 to 2.49"}, "to_the_nearest_other_copy_Å": "3.17 to 3.18", "contacts_of_bonding_length_between_copies": {"Al–Al": 2}, "mean_bader_charge_e": 1.24, "work_function_eV": 4.54, "largest_move_of_a_slab_atom_Å": 0.11, "the_last_copy's_wavenumbers_cm-1": "145 154 183 199 263 266 620 624 633 1157 1394 1397 2932 3011 3034", "structure_Å": "Al -4.04 7.19 1.94; C -3.99 7.71 3.84; Al 3.87 2.26 1.94; C 3.39 2.05 3.84; Al 4.08 5.43 2.01; C 4.28 5.36 3.97; Al 1.34 7.01 1.99; C 1.33 7.01 3.97; Al 9.59 2.23 1.94; C 10.00 1.93 3.84; Al 6.72 0.85 2.01; C 6.69 1.05 3.97; Al -1.41 5.41 2.01; C -1.57 5.28 3.97"}}, {"copies": 8, "per_nm²": 7.9, "each_further_copy_eV": {"rev-vdW-DF2": -1.17, "r²SCAN+rVV10": -1.21, "optB88-vdW": -1.29, "RPBE": -0.13, "range": "1.16 eV, 122% of their mean size (0.12 eV without RPBE)", "signs": "agree"}, "mean_of_all_copies_eV": {"rev-vdW-DF2": -1.44, "r²SCAN+rVV10": -1.55, "optB88-vdW": -1.56, "RPBE": -0.81}, "in_rev-vdW-DF2": {"copies_by_their_bonds": {"Al to 3 Rh": 8}, "bonds_to_the_slab_Å": {"Al–Rh": "2.43 to 2.48"}, "to_the_nearest_other_copy_Å": "3.15 to 3.18", "contacts_of_bonding_length_between_copies": {"Al–Al": 4}, "mean_bader_charge_e": 1.24, "work_function_eV": 4.52, "largest_move_of_a_slab_atom_Å": 0.1, "the_last_copy's_wavenumbers_cm-1": "150 159 178 187 259 267 616 618 627 1151 1397 1399 2953 3028 3041", "structure_Å": "Al 2.64 7.81 1.98; C 2.54 7.88 3.95; Al -0.08 3.17 1.98; C -0.26 3.35 3.93; Al 2.72 4.65 1.96; C 2.80 4.59 3.93; Al -5.34 9.30 1.96; C -5.18 9.12 3.92; Al -1.33 7.01 1.97; C -1.26 7.04 3.94; Al 6.79 2.26 1.95; C 6.99 1.96 3.90; Al 3.96 0.87 1.97; C 3.75 1.18 3.91; Al 6.69 5.45 1.98; C 6.61 5.43 3.96"}}, {"copies": 9, "per_nm²": 8.9, "each_further_copy_eV": {"rev-vdW-DF2": -0.57, "r²SCAN+rVV10": -0.78, "optB88-vdW": -0.61, "RPBE": 0.37, "range": "1.15 eV, 197% of their mean size (0.21 eV without RPBE)", "signs": "differ, but only by RPBE's"}, "mean_of_all_copies_eV": {"rev-vdW-DF2": -1.35, "r²SCAN+rVV10": -1.46, "optB88-vdW": -1.45, "RPBE": -0.68}, "in_rev-vdW-DF2": {"copies_by_their_bonds": {"Al to 3 Rh": 9}, "bonds_to_the_slab_Å": {"Al–Rh": "2.37 to 2.57"}, "to_the_nearest_other_copy_Å": "3.00 to 3.12", "contacts_of_bonding_length_between_copies": {"Al–Al": 9}, "mean_bader_charge_e": 1.22, "work_function_eV": 4.54, "largest_move_of_a_slab_atom_Å": 0.35, "the_last_copy's_wavenumbers_cm-1": "140 207 218 228 246 260 606 619 624 1152 1409 1411 2980 3056 3063", "structure_Å": "Al 1.28 2.70 1.93; C 1.21 3.33 3.80; Al 6.50 0.52 2.03; C 6.52 0.36 4.00; Al 9.74 0.60 2.06; C 10.04 0.42 4.01; Al -1.02 6.81 1.97; C -0.64 6.61 3.89; Al 5.11 3.28 1.97; C 4.84 3.44 3.92; Al 8.19 3.45 2.03; C 8.35 3.52 4.00; Al 3.68 6.89 1.94; C 3.11 6.63 3.81; Al 2.86 0.16 2.04; C 2.93 0.32 4.02; Al 6.68 6.79 2.05; C 6.60 6.65 4.03"}}, {"copies": 10, "per_nm²": 9.9, "each_further_copy_eV": {"rev-vdW-DF2": 0.67, "r²SCAN+rVV10": 0.37, "optB88-vdW": 0.69, "RPBE": 1.85, "range": "1.48 eV, 165% of their mean size (0.32 eV without RPBE)", "signs": "agree"}, "mean_of_all_copies_eV": {"rev-vdW-DF2": -1.14, "r²SCAN+rVV10": -1.28, "optB88-vdW": -1.24, "RPBE": -0.43}, "in_rev-vdW-DF2": {"copies_by_their_bonds": {"Al to 3 Rh": 10}, "bonds_to_the_slab_Å": {"Al–Rh": "2.40 to 2.60"}, "to_the_nearest_other_copy_Å": "2.91 to 3.05", "contacts_of_bonding_length_between_copies": {"Al–Al": 18}, "mean_bader_charge_e": 1.24, "work_function_eV": 4.51, "largest_move_of_a_slab_atom_Å": 0.28, "the_last_copy's_wavenumbers_cm-1": "202 203 242 330 332 591 609 610 617 1145 1428 1429 3027 3111 3113", "structure_Å": "Al 5.48 3.14 1.96; C 5.66 3.05 3.92; Al -0.08 3.20 1.96; C -0.09 3.40 3.93; Al -2.74 7.68 1.96; C -2.90 7.58 3.92; Al 1.11 6.87 2.05; C 0.89 6.82 4.02; Al 8.08 0.27 2.05; C 8.14 0.49 4.02; Al 4.27 6.88 2.06; C 4.42 6.71 4.03; Al 0.34 0.23 2.00; C 0.56 0.50 3.95; Al 2.71 4.26 2.00; C 2.83 3.93 3.95; Al 5.02 0.19 2.00; C 4.67 0.25 3.95; Al -2.70 4.67 1.93; C -2.71 4.67 3.90"}}, {"copies": 12, "per_nm²": 11.9, "each_further_copy_eV": {"rev-vdW-DF2": 2.1, "r²SCAN+rVV10": 1.87, "optB88-vdW": 2.24, "RPBE": 3.25, "range": "1.38 eV, 58% of their mean size (0.37 eV without RPBE)", "signs": "agree"}, "mean_of_all_copies_eV": {"rev-vdW-DF2": -0.6, "r²SCAN+rVV10": -0.75, "optB88-vdW": -0.66, "RPBE": 0.19}, "in_rev-vdW-DF2": {"copies_by_their_bonds": {"Al to 3 Rh": 12}, "bonds_to_the_slab_Å": {"Al–Rh": "2.33 to 2.65"}, "to_the_nearest_other_copy_Å": "2.08 to 2.94", "contacts_of_bonding_length_between_copies": {"Al–Al": 26, "Al–C": 4}, "mean_bader_charge_e": 1.22, "work_function_eV": 3.74, "largest_move_of_a_slab_atom_Å": 0.2, "the_last_copy's_wavenumbers_cm-1": "227 267 289 341 348 393 423 519 595 1203 1392 1410 3015 3061 3109", "structure_Å": "Al 6.86 2.26 2.16; C 6.77 2.32 4.22; Al -1.20 6.92 2.12; C -1.30 6.97 4.16; Al 1.01 2.54 2.04; C 1.08 2.51 4.10; Al 3.69 7.19 2.04; C 3.75 7.15 4.10; Al 5.33 4.71 1.99; C 4.18 3.81 3.50; Al -2.71 9.37 2.02; C -4.03 8.55 3.40; Al 0.27 9.19 1.84; C 1.08 8.84 3.56; Al -2.44 4.51 1.84; C -1.73 3.99 3.57; Al 1.35 5.44 2.06; C 1.34 5.45 4.10; Al 9.45 0.77 2.10; C 9.52 0.73 4.18; Al 6.70 7.00 2.02; C 6.44 5.73 3.71; Al 3.98 2.36 1.99; C 3.65 0.89 3.71"}}], "denser_layers": "With 13 copies DFT's relaxations left no such layer: a copy broke up (7 starts). So the last row is where the search ended, and a real layer may saturate before or after it.", "whether_the_methods_agree_on_further_copies": {"margin_eV": 0.05, "on_each_member's_sign": {"agree": 7, "disagree": 1}, "on_each_pair's_order": {"agree": 23, "disagree": 1, "too_close_to_tell": 4}}, "run_times": ["a search for a fragment's layers with the learned potential PET-MAD (134 atoms): 4,302 s on 16 vCPUs (AMD EPYC).", "anneals by molecular dynamics, and relaxations with a learned potential, and not DFT, 10 runs (69 to 134 atoms): 69 to 123 s each on one shared H100.", "relaxations with a learned potential, and not DFT, 10 runs (69 to 134 atoms): 1 to 8 s each on one shared H100.", "rev-vdW-DF2 relaxation of a slab in our DFT code, 47 runs (64 to 134 atoms): 27 to 904 s each on 16 vCPUs (AMD EPYC).", "rev-vdW-DF2 single point on a slab in our DFT code, with a search for lower electronic states, 10 runs (64 to 124 atoms): 18 to 314 s each on 16 vCPUs (AMD EPYC).", "r²SCAN+rVV10 single point on a slab in our DFT code, with a search for lower electronic states, 9 runs (64 to 124 atoms): 101 to 166 s each on 16 vCPUs (AMD EPYC).", "optB88-vdW single point on a slab in our DFT code, with a search for lower electronic states, 9 runs (64 to 124 atoms): 40 to 67 s each on 16 vCPUs (AMD EPYC).", "RPBE single point on a slab in our DFT code, with a search for lower electronic states, 9 runs (64 to 124 atoms): 29 to 56 s each on 16 vCPUs (AMD EPYC).", "rev-vdW-DF2 force constants of an adsorbate by finite differences in our DFT code, 8 runs (69 to 124 atoms): 370 to 541 s each on 16 vCPUs (AMD EPYC)."]}